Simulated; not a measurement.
{"formula": "Zn3Ni2Mn4O12", "space_group": "C2/c", "property": "refractive index and optical absorption", "method": {"name": "r²SCAN+U by independent particles, moved to HSE06's gap, without excitons, local fields, phonons or spin–orbit coupling", "program": "dft", "known_error": "We have no test on magnets, and in our tests on 54 other crystals with direct gaps over 1.2 eV, it missed the refractive index measured below the gap by 3% on average."}, "notes": ["HSE06 can hold up moments and open a false gap in a compound that is really a metal, as many with one d electron or a mixed valence are.", "The onsets share the error of HSE06's gap. In our tests on 44 magnetic insulators of 3d metals, HSE06 missed the measured gap, mostly an edge of absorption, by 0.7 eV on average, and was usually too wide.", "Coordinates of k are in the reciprocal axes of the conventional cell.", "The remaining notes are on the crystal's structure and ground state.", "In our tests on oxides, the gap in r²SCAN with a U missed measured ones by 0.5 eV on average, and was about as often too wide as too narrow.", "r²SCAN+U can choose the wrong magnetic order, or give one to a crystal that really has none."], "caution": "Some of these results are doubtful; see the notes after them.", "values": {"refractive_index_at_long_wavelengths": 2.3, "electronic_permittivity": 5.28, "refractive_index_at_589_nm": 2.57, "refractive_index_at_589_nm_by_polarisation": {"at 27° from c": 2.55, "along b": 2.57, "at 45° from a": 2.59}, "birefringence_at_long_wavelengths": 0.055, "birefringence_at_589_nm": 0.043, "abbe_number": null, "onset_of_direct_absorption_at_1_per_μm_eV": 2.06, "onset_above_band_gap_eV": 0.44, "onset_of_direct_absorption_at_10_per_μm_eV": 2.46, "direct_absorption_at_589_nm_per_μm": 1.4, "efficiency_of_an_ideal_solar_cell_0.5_μm_thick_by_direct_absorption_percent": 16.2}, "structure": {"cell": {"a": 8.315, "b": 8.422, "c": 13.035, "beta": 107.79}, "sites": [["Zn", "4e", 0, 0.8646, 0.25], ["Zn", "8f", 0.1598, 0.3613, 0.5838], ["Ni", "8f", 0.0864, 0.2454, 0.1685], ["Mn", "4a", 0, 0, 0], ["Mn", "4c", 0.25, 0.25, 0], ["Mn", "8f", 0.1634, 0.493, 0.3338], ["O", "8f", 0.0229, 0.2248, 0.0041], ["O", "8f", 0.0747, 0.4946, 0.1775], ["O", "8f", 0.1043, -0.0005, 0.1632], ["O", "8f", 0.1562, 0.2703, 0.3293], ["O", "8f", 0.1733, 0.276, 0.843], ["O", "8f", 0.2385, 0.4942, 0.4865]], "relaxed_in": "r²SCAN+U (U = 2.4 eV on Ni and 1.7 eV on Mn)", "starting_structure": "a calculated one from the Materials Project"}, "ground_state": {"method": "r²SCAN+U", "program": "dft", "energy_above_hull_meV_per_atom": 12, "magnetic_order": "ferrimagnetic"}, "notes_on_the_results": {"notes": ["Every transition is moved up by 1.24 eV, which makes the least direct gap 1.91 eV, as in HSE06. The band gap in HSE06 is 1.62 eV, and without phonons nothing is absorbed between the two.", "The transition across r²SCAN+U's least direct gap, at the zone-boundary point k = (0, 1, 0), is forbidden or nearly so: its Kane energy 2|p|²/m is under 0.01 eV. The first transition at that point whose mean Kane energy is 1 eV or more lies 2.29 eV higher.", "Some polarisation reaches 1 per μm at 2.02 eV, and at 2.29 eV all of them do, a spread of 0.27 eV. The first polarisation lies at 5° from c and the last nearly perpendicular to the bc plane, 90° apart.", "Up to 9 eV, the mean ε₂, smoothed by 0.1 eV, has peaks of 2.2 at 2.5 eV, 5.1 at 4.5 eV and 5.7 at 6.6 eV.", "Light of 589 nm lies above the direct gap, so the index there is the real part of a complex one, which we haven't tested and which can change fast with the wavelength. The mean index rises by 0.0855 from 656 to 486 nm, for an Abbe number of 18.4, which doesn't count, since the crystal absorbs at or near those wavelengths.", "Sunlight (AM1.5G) offers 24.8 mA/cm² above the band gap of 1.62 eV, of which a film 500 nm thick on a mirror, with no reflection at its front, absorbs 13.4 by direct transitions. With only the radiative loss of a perfect absorber with that gap, a film's efficiency would be 16.2%. That is as uncertain as the absorption near the edge.", "The shift exceeds the gap that it corrects, so the strength of the absorption near the edge is uncertain. Where that absorption is strong, the index is uncertain too, even at long wavelengths. In a magnet one shift for all transitions is crude, and those within an ion's own shell, which colour many such crystals, are missing."]}, "run_times": {"this_property": ["HSE06 single point with band energies (42 atoms, 30 k-points, bands at 4 k-points, spin-polarised): 1.8 min on 32 vCPUs (AMD EPYC).", "r²SCAN+U single point with independent-particle optics (42 atoms, 120 k-points, 378 bands, k·p interpolation between the k-points, spin-polarised): 3.8 min on 16 vCPUs (AMD EPYC).", "r²SCAN+U single point with independent-particle optics (42 atoms, 120 k-points, 1 k-point for the optics, 111 empty bands, spin-polarised): 5.0 min on 16 vCPUs (Intel Xeon).", "Together these used 3.3 vCPU-hours."]}}